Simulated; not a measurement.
{"formula": "BaAuZnGa2", "space_group": "I-4m2", "property": "optical response and colour of a metal", "method": {"name": "r²SCAN", "program": "dft", "known_error": "In our tests on 21 metals, its reflectance near 633 nm missed the measured one by 4 percentage points in the median, but by 19 to 28 in copper, TiN and AuAl₂, and in an earlier test by 38 in VN."}, "notes": ["The spectrum is that of independent particles, without local fields or spin–orbit coupling. The free electrons' damping isn't calculated, but taken as 0.1 eV. The transitions between bands are smeared by 0.1 eV, and their lifetimes, which would smooth peaks and dips, are left out.", "A reflectance is a flat surface's at normal incidence, and the colour is that of its mirror reflection in daylight. They and ε are means over polarisations. The film is free-standing and has that mean ε, and the sunlight is AM1.5G. The sphere is far smaller than the wavelength, and a value for a range is a mean over photon energy. The dip is the lowest clear local minimum from 390 to 750 nm, and its place is only rough.", "r²SCAN puts the filled d bands of Au too high, so any transitions from them begin too low, in a true metal by some tenths of an eV.", "The lowest plasmon is taken as the first energy at which ε₁ rises through zero with an ε₂ under 2, or under 5 if that zero is sharp. The strongest peak of energy loss can lie far higher. Over 8 eV ε₁ often grazes zero, so the plasmon can be many eV wide, and another zero could have counted. Its energy hasn't been tested against measurement."], "values": {"unscreened_plasma_energy_of_free_electrons_eV": 4.89, "least_unscreened_plasma_energy_over_polarisations_eV": 4.76, "polarisation_of_plasmon_and_onset": "none, as they are those of the mean ε", "lowest_plasmon_eV": 11.21, "interband_onset_eV": null, "reflectance_percent": {"450 nm": 48, "550 nm": 63, "633 nm": 57, "650 nm": 56}, "permittivity_at_633_nm": {"ε1": -1.8, "ε2": 20}, "dip_in_reflectance": {"wavelength_nm": 400, "reflectance_percent": 44}, "interband_ε2": {"0.5 eV": 66, "0.75 eV": 33, "1 eV": 23, "1.25 eV": 21, "1.5 eV": 20, "2 eV": 20, "3 eV": 9.4, "5 eV": 6.0}, "plasmonic_quality_−ε1/ε2_at_633_nm": 0.09, "colour_CIELAB": {"L*": 82, "a*": -6, "b*": 10, "C*": 11}, "sunlight_absorbed_by_an_opaque_piece_percent": 38, "daylight_through_a_10_nm_film_percent": 25, "width_of_hyperbolic_range_eV": 0.0, "absorption_of_a_small_sphere_in_water_um2_per_um3": {"400 to 700 nm": 21, "700 to 1350 nm": 6.2}, "mean_interband_ε2_from_800_to_2500_nm": 29}, "structure": {"cell": {"a": 4.626, "c": 10.508}, "sites": [["Ba", "2a", 0, 0, 0], ["Au", "2c", 0, 0.5, 0.25], ["Zn", "2d", 0, 0.5, 0.75], ["Ga", "4e", 0, 0, 0.3722]], "relaxed_in": "r²SCAN", "starting_structure": "a calculated one from the Alexandria database"}, "ground_state": {"method": "r²SCAN", "program": "dft", "energy_above_hull_meV_per_atom": 63, "magnetic_order": "none"}, "notes_on_the_results": {"notes": ["The free electrons' plasma energy is 4.89 eV (5.0 across c and 4.8 along c). With the transitions between bands, the lowest plasmon lies at 11.21 eV, where the mean ε₁ rises through zero and ε₂, with the free electrons' part, is 1.1.", "The mean ε₂ of the transitions between bands is already over 1 at 0.3 eV, the lowest energy that is looked at, so no onset is given. A clear window, in which it stays under 1 just above the plasmon, is looked for only where the plasmon lies under 5 eV.", "At 633 nm, by axis, ε is 0.31 + 23i across c and −6.1 + 13i along c. Depending on the polarisation, it reflects 56% across c and 58% along c, a contrast of 3 points by the unrounded values.", "The absorption of a small sphere of it in water has no strong, clear peak between 0.5 and 5 eV, but rises to 83 μm² per μm³ by 5 eV. The sphere's plasmon needs ε₁ near −3.5 and a small ε₂.", "From 2.72 eV to 3.39 eV, ε₁ is negative for one polarisation and positive for another, and that is the widest of several such stretches. But to count as hyperbolic it has to be larger in size than ε₂ in both, and no such range is 0.05 eV wide. Within that stretch it comes nearest at 3.20 eV, where ε is −2.8 + 12i across c and 2.0 + 8.6i along c."]}, "run_times": {"this_property": ["r²SCAN single point with independent-particle optics (5 atoms, 512 k-points, 73 bands, k·p interpolation between the k-points): 52 s on 4 vCPUs (AMD EPYC)."]}}